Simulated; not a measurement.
{"formula": "SrLa2Rh4As4", "space_group": "Pmmm", "property": "electric field gradients and quadrupole couplings", "method": {"name": "r²SCAN", "program": "dft", "known_error": "In our tests on 74 crystals, 83 quadrupole couplings of various elements lay typically 10% from the measured ones, and within 25% four times in five, though small ones can be far off."}, "notes": ["The gradients are for atoms at rest. Vzz is the tensor's principal value of largest size. A coupling is the size of eQVzz/h, for the isotope's tabulated quadrupole moment Q (Stone, IAEA, INDC(NDS)-0833, 2021). A site's number counts its element's sites in the structure's order."], "caution": "Some of these results are doubtful; see the notes after them.", "structure": {"cell": {"a": 4.197, "b": 4.226, "c": 12.718}, "sites": [["Sr", "1a", 0, 0, 0], ["La", "2r", 0, 0.5, 0.2977], ["Rh", "1c", 0, 0, 0.5], ["Rh", "1h", 0.5, 0.5, 0.5], ["Rh", "2s", 0.5, 0, 0.1961], ["As", "2s", 0.5, 0, 0.3851], ["As", "2t", 0.5, 0.5, 0.1055]], "relaxed_in": "r²SCAN", "starting_structure": "a calculated one, made by putting other elements into a structure from the Materials Project or the Crystallography Open Database and relaxing it with the learned potential PET-OMat"}, "values": {"sites": {"Sr": {"Vzz_1e21_V_per_m2": 2.29, "asymmetry": 0.27, "isotope": "87Sr", "quadrupole_coupling_size_MHz": 16.9, "highest_NQR_line_MHz": 2.8}, "La": {"Vzz_1e21_V_per_m2": 4.03, "asymmetry": 0.03, "isotope": "139La", "quadrupole_coupling_size_MHz": 20.1, "highest_NQR_line_MHz": 4.3}, "Rh1": {"Vzz_1e21_V_per_m2": -1.34, "asymmetry": 0.82}, "Rh2": {"Vzz_1e21_V_per_m2": 2.58, "asymmetry": 0.76}, "Rh3": {"Vzz_1e21_V_per_m2": 9.29, "asymmetry": 0.29}, "As1": {"Vzz_1e21_V_per_m2": 0.35, "asymmetry": 0.95, "Vzz_axis": "along b", "isotope": "75As", "quadrupole_coupling_size_MHz": 2.63, "highest_NQR_line_MHz": 1.5}, "As2": {"Vzz_1e21_V_per_m2": 21.4, "asymmetry": 0.04, "Vzz_axis": "along c (towards a neighbouring As)", "isotope": "75As", "quadrupole_coupling_size_MHz": 161, "highest_NQR_line_MHz": 80.4}}}, "ground_state": {"method": "r²SCAN", "program": "dft", "energy_above_hull_meV_per_atom": 30, "magnetic_order": "none"}, "notes_on_the_results": {"notes": ["At As1, a coarser mesh of k-points changes the gradient by 10%.", "By Löwdin's projections, As1's p orbital along the axis of Vzz holds 1.21 electrons, and the two across it 1.18 each on average; As2's p orbital along the axis of Vzz holds 1.01 electrons, and the two across it 1.33 each on average. These counts move charge from anions to cations, so they compare only between sites with like neighbours, and to about 0.03 electron. In our tests such counts followed large changes of a gradient, but not always those of about 10%.", "At Sr, La, Rh1, Rh2 and Rh3, a coarser mesh of k-points may change the gradient by up to a quarter, or by 0.04 × 10²¹ V/m² where it is small.", "Where the asymmetry is near 1, Vzz's sign and axis say little."]}, "run_times": {"this_property": ["r²SCAN single point with electric field gradients (11 atoms, 864 k-points): 21 s on 16 vCPUs (AMD EPYC).", "r²SCAN single point with electric field gradients (11 atoms, 378 k-points): 37 s on 4 vCPUs (AMD EPYC).", "r²SCAN single point (11 atoms, 378 k-points): 49 s on 4 vCPUs (AMD EPYC).", "Together these used 11 vCPU-minutes."]}}